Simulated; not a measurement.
{"material": "amorphous HfAl₂O₅", "defect": "Nb in place of Hf", "method": "These results are calculated by density functional theory, in the hybrid HSE06 unless a key names another functional. The film is modelled by 6 periodic cells, with no surface, which were chosen from 8 for a low energy and a wide gap. First the learned potential PET-MAD-S 1.6 quenched them from the melt at about 70 K/ps, with springs to keep hot anions from pairing. r²SCAN then aged each by keeping whichever of over 100 local disturbances lowered it, and r²SCAN+rVV10 relaxed it to zero stress. Plain r²SCAN then relaxed its atoms once more. Each site is a random Hf atom of a cell. The film only relaxes about the defect, and isn't melted or annealed with it, so an impurity that was there during growth may be bonded otherwise. Our plane-wave PAW DFT code relaxed each charge at fixed volume and spin, first in r²SCAN (500 eV) from distorted starts and from the neighbouring charges' structures, and then in HSE06 (450 eV) from the best of those, at the k-point (¼, ¼, ¼), with Γ too for the band edges. Spin–orbit coupling and zero-point motion are left out. Charged cells have Kumagai and Oba's correction, and vertical levels that of Gake et al., both in our own code, with the film's dielectric constants from perturbation theory in r²SCAN, at Γ in one to three of its cells.", "known_error": "In our tests, mostly on vacancies, H and main-group guests in oxides and nitrides, a site's thermodynamic level in HSE06 moved by 0.05 eV in VASP at the same structures (root mean square), by 0.2 in a cell four times as large, and by 0.2 with 60% more starts, which moved a mean of six sites by 0.1. Most hardly moved, and a few by 1 eV or more. Those starts moved HSE06's vertical levels by 0.4 eV, and formation energies in both HSE06 and r²SCAN by 0.2, apart from two sites in Si₃N₄. Where we compared them, HSE06's gaps of such cells lay from about 1.5 eV under measured ones (SiO₂ and AlN) to about 1 over (Nb₂O₅), so whether a level near an edge is in a real film's gap isn't settled.", "check_against_measurements": "In HSE06, eleven vertical levels in amorphous oxides were 0.9 eV from measured absorption, photoemission and detrapping energies (root mean square), which misses our bar of 0.6, though an absorption also has the attraction that these leave out. The error in a change was 1.2 eV, against 2.1 for predicting none. HSE06's thermodynamic levels in two silicate glasses failed against redox potentials in melts: under 80% of pairs were in order, and changes were worse than predicting none. A melt compensates each charge and these cells don't, and the errors follow the defect's charge, by about 1 eV for each unit.", "definitions": "A level is the Fermi level at which two relaxed charges are equal in energy, whatever barrier lies between them. A vertical level keeps the atoms of its first charge, and has no attraction between electron and hole. Each method's edges are its own highest filled and lowest empty levels of the same cell with nothing added. They can be tail states, and they and the film's own traps can lie on the miscoordinated atoms that a fast quench leaves. U is the level at which a charge gains an electron less that at which it loses one. It is given only at sites where every carrier is on or beside the defect, and the spin on the Nb changes in both steps with no bond between anions made or broken, so its mean needn't be the difference of the mean levels. A carrier counts as spread if under about half of it lies in a sphere of 15 atoms' volume. So small a cell can't hold a shallow, hydrogen-like state. A state with no unpaired electron is spin-restricted. Each method has its own state of each charge, which is the lowest that it found, except that one with a spread carrier has to be 0.7 eV lower to count, and one with a carrier trapped elsewhere 0.5 eV. Charges that weren't tried can be lower, as the film itself can trap further carriers. A bond is any contact within 0.45 Å of the covalent radii's sum that no third atom bridges at over 80°. Formation energies have the Fermi level at the method's own valence edge, and exchange atoms with bcc Nb and hcp Hf. They leave out what the glass itself gained, where undoing the defect shows a gain. If the Nb held all the change, its formal valence would be the charge plus 4. An atom's spin or share is that in its Voronoi cell.", "charges_tried": ["+1", "0", "−1"], "site": "1 of 6", "place_angstrom": [1.59, 10.29, 7.63], "bonds_of_the_Hf_that_was_there_in_r2scan": "O at 2.04, O at 2.10, O at 2.11, O at 2.12, O at 2.25, O at 2.25, O at 2.40 Å", "the_host_cells_atoms_by_number_of_bonds_in_r2scan": {"Al": {"4": 7, "5": 19, "6": 2}, "Hf": {"5": 1, "6": 4, "7": 8, "8": 1}, "O": {"2": 2, "3": 48, "4": 20}}, "structure_before_relaxing_made_from_the_r2scan_host": {"lattice_angstrom": [[10.701, 0.429, -0.087], [0.432, 10.55, 0.058], [-0.091, 0.06, 11.03]], "positions_angstrom": {"Al1": [8.18, 1.33, 3.96], "Al2": [1.84, 8.14, 5.42], "Al3": [6.03, 7.65, 1.26], "Al4": [7.5, 6.1, 3.25], "Al5": [4.05, 1.26, 1.24], "Al6": [1.04, 1.0, 4.58], "Al7": [5.02, 3.07, 10.17], "Al8": [5.67, 1.06, 7.17], "Al9": [3.54, 5.79, 11.49], "Al10": [9.41, 4.62, 0.32], "Al11": [4.93, 4.91, 3.36], "Al12": [7.87, 7.43, 9.69], "Al13": [9.04, 1.75, 6.68], "Al14": [6.92, 3.25, 7.72], "Al15": [5.75, 8.58, 8.24], "Al16": [3.57, 0.97, 8.9], "Al17": [7.53, 7.32, 6.59], "Al18": [1.52, 2.68, 6.97], "Al19": [4.56, 9.72, 5.93], "Al20": [3.55, 9.8, 3.42], "Al21": [8.38, 9.15, 2.15], "Al22": [6.75, 5.09, 10.49], "Al23": [5.56, 7.41, 4.66], "Al24": [1.27, 4.99, 5.55], "Al25": [7.17, 3.0, 2.05], "Al26": [10.53, 2.21, 2.16], "Al27": [9.54, 9.46, 4.95], "Al28": [5.02, 1.67, 4.08], "Hf29": [3.28, 8.94, -0.15], "Hf30": [6.68, 10.73, 10.71], "Hf31": [8.6, 4.65, 5.59], "Hf32": [10.26, 10.85, 10.45], "Hf33": [10.01, 4.77, 8.39], "Hf34": [0.98, 8.99, 2.26], "Hf35": [10.34, 6.63, 2.71], "Hf36": [1.98, 3.88, 2.41], "Hf37": [4.54, 4.37, 6.23], "Hf38": [2.85, 7.07, 8.22], "Hf39": [10.35, 7.93, 7.48], "Hf40": [1.39, 2.87, 10.62], "Hf41": [0.49, 6.99, 10.68], "O42": [7.77, 4.12, 0.75], "O43": [2.21, -0.12, 9.38], "O44": [5.91, 6.91, 2.87], "O45": [2.28, 8.47, 3.8], "O46": [3.92, 5.57, 7.66], "O47": [8.78, 2.19, 2.43], "O48": [4.36, 7.45, 0.81], "O49": [1.09, 3.23, 8.57], "O50": [11.25, 6.41, 8.71], "O51": [6.91, 9.18, 9.52], "O52": [6.84, 9.27, 1.28], "O53": [7.34, 1.5, 7.35], "O54": [7.25, 6.62, 4.98], "O55": [9.96, 6.26, 0.68], "O56": [0.4, 1.39, 6.24], "O57": [4.9, 4.82, 10.82], "O58": [1.22, 8.4, 8.51], "O59": [2.63, 2.28, 1.32], "O60": [0.47, 9.01, 6.15], "O61": [5.11, 2.75, 7.21], "O62": [5.61, 2.14, 0.77], "O63": [2.95, 10.68, 4.95], "O64": [8.56, 2.8, 5.08], "O65": [6.7, 4.52, 6.45], "O66": [4.15, 0.7, 2.89], "O67": [4.6, 5.9, 4.83], "O68": [1.1, 2.42, 3.57], "O69": [1.18, 7.02, 1.69], "O70": [2.02, 4.62, 0.33], "O71": [8.42, 10.05, 3.61], "O72": [3.07, 8.68, 6.64], "O73": [6.48, 3.74, 9.33], "O74": [4.26, 8.16, 9.1], "O75": [5.04, 10.22, 7.71], "O76": [9.79, 9.53, 1.17], "O77": [8.03, 0.95, 10.65], "O78": [5.19, 0.65, 5.5], "O79": [3.66, 5.06, 2.17], "O80": [6.91, 6.78, 0.01], "O81": [4.58, 10.53, 11.15], "O82": [8.78, 3.42, 7.53], "O83": [1.17, 5.21, 3.82], "O84": [10.11, 3.74, 10.13], "O85": [3.32, 2.5, 9.88], "O86": [9.06, 6.25, 7.04], "O87": [5.36, 1.34, 9.22], "O88": [10.69, 4.52, 6.23], "O89": [0.11, 0.19, 3.27], "O90": [10.96, 1.52, 0.46], "O91": [6.58, 1.87, 3.36], "O92": [1.4, 6.61, 6.29], "O93": [8.47, 5.59, 9.7], "O94": [8.94, 0.54, 5.42], "O95": [8.76, 8.59, 6.32], "O96": [2.52, 6.86, 10.29], "O97": [2.85, 9.69, 1.76], "O98": [2.57, 1.3, 7.43], "O99": [10.47, 8.35, 3.78], "O100": [6.9, 7.16, 8.23], "O101": [4.43, 3.36, 4.22], "O102": [6.62, 4.52, 2.99], "O103": [9.51, 8.24, 9.44], "O104": [2.5, 3.84, 6.05], "O105": [8.4, 7.4, 2.43], "O106": [5.84, 8.25, 6.37], "O107": [10.1, 0.73, 8.36], "O108": [1.08, 8.97, 11.05], "O109": [10.76, 3.94, 1.51], "O110": [9.09, 5.32, 3.73], "O111": [4.79, 8.92, 4.29], "Nb112": [1.59, 10.29, 7.63]}}, "gap_in_hse06_ev": 5.98, "gap_in_r2scan_ev": 4.72, "levels": [{"charges": "+1/0", "above_valence_edge_in_hse06_ev": 3.43, "below_conduction_edge_in_hse06_ev": 2.55, "above_valence_edge_in_r2scan_ev": 2.65}, {"charges": "0/−1", "above_valence_edge_in_hse06_ev": 4.46, "below_conduction_edge_in_hse06_ev": 1.52, "above_valence_edge_in_r2scan_ev": 3.63}], "vertical_levels": [{"from_charge": "+1", "to_charge": "0", "above_valence_edge_in_hse06_ev": 4.6, "below_conduction_edge_in_hse06_ev": 1.38}, {"from_charge": "0", "to_charge": "+1", "above_valence_edge_in_hse06_ev": 2.2, "below_conduction_edge_in_hse06_ev": 3.78}, {"from_charge": "0", "to_charge": "−1", "above_valence_edge_in_hse06_ev": 5.63, "below_conduction_edge_in_hse06_ev": 0.35}, {"from_charge": "−1", "to_charge": "0", "above_valence_edge_in_hse06_ev": 3.28, "below_conduction_edge_in_hse06_ev": 2.7}], "u_by_charge_in_hse06_ev": {"0": 1.03}, "states_in_hse06": [{"charge": "+1", "unpaired_electrons": 0, "lowest_of_the_charges_tried_at_fermi_levels": "below 3.43 eV", "formation_energy_in_r2scan_ev": 0.58, "correction_included_in_hse06_ev": 0.03, "bonds_of_the_added_Nb": "O at 1.84, O at 1.99, O at 2.01, O at 2.04, O at 2.16, O at 2.25, O at 2.44 Å", "unpaired_electrons_tried_in_either_method": [0], "starts": {"HSE06": 1, "r²SCAN": 6}, "largest_force_ev_per_angstrom": 0.029, "relaxed_positions_of_atoms_that_moved_over_0.15_angstrom": {"Al13": [8.94, 1.88, 6.49], "O43": [2.23, -0.25, 9.29], "O98": [2.45, 1.22, 7.48], "O107": [10.31, 0.65, 8.49]}}, {"charge": "0", "unpaired_electrons": 1, "carriers": "on or beside the defect", "lowest_of_the_charges_tried_at_fermi_levels": "above 3.43 eV and below 4.46 eV", "formation_energy_in_r2scan_ev": 3.23, "bonds_of_the_added_Nb": "O at 2.01, O at 2.05, O at 2.06, O at 2.09, O at 2.22, O at 2.25, O at 2.44 Å", "atoms_with_most_spin": [{"atom": "Nb112", "spin": 0.79}], "unpaired_electrons_tried_in_either_method": [1], "starts": {"HSE06": 1, "r²SCAN": 8}, "largest_force_ev_per_angstrom": 0.032}, {"charge": "−1", "unpaired_electrons": 2, "carriers": "on or beside the defect", "lowest_of_the_charges_tried_at_fermi_levels": "above 4.46 eV", "formation_energy_in_r2scan_ev": 6.86, "correction_included_in_hse06_ev": 0.23, "bonds_of_the_added_Nb": "O at 2.11, O at 2.17, O at 2.17, O at 2.19, O at 2.27, O at 2.28, O at 2.48 Å", "atoms_with_most_spin": [{"atom": "Nb112", "spin": 1.55}], "unpaired_electrons_tried_in_either_method": [0, 2], "starts": {"HSE06": 1, "r²SCAN": 10}, "largest_force_ev_per_angstrom": 0.037, "relaxed_positions_of_atoms_that_moved_over_0.15_angstrom": {"Al13": [9.05, 1.65, 6.86], "O107": [9.94, 0.8, 8.35]}}]}